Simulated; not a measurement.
{"material": "amorphous Si₄O₅N₂", "defect": "B in place of Si", "method": "These results are calculated by density functional theory, in the hybrid HSE06 unless a key names another functional. The film is modelled by 6 periodic cells, with no surface, which were chosen from 32 for a low energy, a wide gap and few dangling bonds. First learned NEP potentials quenched them from the melt at about 4 K/ps and a chosen density, with springs against gas molecules, and the learned PET-MAD-S 1.6 annealed those. r²SCAN then aged each by keeping whichever of over 100 local disturbances lowered it, and r²SCAN+rVV10 relaxed it to zero stress. Plain r²SCAN then relaxed its atoms once more. Each site is a random Si atom of a cell. The film only relaxes about the defect, and isn't melted or annealed with it, so an impurity that was there during growth may be bonded otherwise. Our plane-wave PAW DFT code relaxed each charge at fixed volume and spin, first in r²SCAN (500 eV) from distorted starts and from the neighbouring charges' structures, and then in HSE06 (450 eV) from the best of those, at the k-point (¼, ¼, ¼), with Γ too for the band edges. Spin–orbit coupling and zero-point motion are left out. Charged cells have Kumagai and Oba's correction, and vertical levels that of Gake et al., both in our own code, with the film's dielectric constants from perturbation theory in r²SCAN, at Γ in one to three of its cells.", "known_error": "In our tests, mostly on vacancies, H and main-group guests in oxides and nitrides, a site's thermodynamic level in HSE06 moved by 0.05 eV in VASP at the same structures (root mean square), by 0.2 in a cell four times as large, and by 0.2 with 60% more starts, which moved a mean of six sites by 0.1. Most hardly moved, and a few by 1 eV or more. Those starts moved HSE06's vertical levels by 0.4 eV, and formation energies in both HSE06 and r²SCAN by 0.2, apart from two sites in Si₃N₄. Where we compared them, HSE06's gaps of such cells lay from about 1.5 eV under measured ones (SiO₂ and AlN) to about 1 over (Nb₂O₅), so whether a level near an edge is in a real film's gap isn't settled.", "check_against_measurements": "We found no measured level of an identified defect in an amorphous nitride. In HSE06, eleven vertical levels in amorphous oxides were 0.9 eV from measured absorption, photoemission and detrapping energies (root mean square), which misses our bar of 0.6, though an absorption also has the attraction that these leave out. The error in a change was 1.2 eV, against 2.1 for predicting none. HSE06's thermodynamic levels in two silicate glasses failed against redox potentials in melts: under 80% of pairs were in order, and changes were worse than predicting none. A melt compensates each charge and these cells don't, and the errors follow the defect's charge, by about 1 eV for each unit.", "warnings": ["Some of these results are doubtful; see the notes after them."], "definitions": "A level is the Fermi level at which two relaxed charges are equal in energy, whatever barrier lies between them. A vertical level keeps the atoms of its first charge, and has no attraction between electron and hole. Each method's edges are its own highest filled and lowest empty levels of the same cell with nothing added. They can be tail states, and they and the film's own traps can lie on the miscoordinated atoms that a fast quench leaves. U is the level at which a charge gains an electron less that at which it loses one. It is given only at sites where every carrier is on or beside the defect, and the spin on the B changes in both steps with no bond between anions made or broken, so its mean needn't be the difference of the mean levels. A carrier counts as spread if under about half of it lies in a sphere of 15 atoms' volume. So small a cell can't hold a shallow, hydrogen-like state. A state with no unpaired electron is spin-restricted. Each method has its own state of each charge, which is the lowest that it found, except that one with a spread carrier has to be 0.7 eV lower to count, and one with a carrier trapped elsewhere 0.5 eV. Charges that weren't tried can be lower, as the film itself can trap further carriers. A bond is any contact within 0.45 Å of the covalent radii's sum that no third atom bridges at over 80°. Formation energies have the Fermi level at the method's own valence edge, and exchange atoms with α-rhombohedral B and Si. They leave out what the glass itself gained, where undoing the defect shows a gain. If the B held all the change, its formal valence would be the charge plus 4. An atom's spin or share is that in its Voronoi cell.", "charges_tried": ["0", "−1"], "site": "2 of 6", "place_angstrom": [10.49, 4.37, 9.31], "bonds_of_the_Si_that_was_there_in_r2scan": "O at 1.62, O at 1.62, O at 1.66, N at 1.72 Å", "the_host_cells_atoms_by_number_of_bonds_in_r2scan": {"N": {"3": 20}, "O": {"2": 50}, "Si": {"4": 40}}, "structure_before_relaxing_made_from_the_r2scan_host": {"lattice_angstrom": [[11.634, -0.256, 0.171], [-0.246, 10.845, -0.217], [0.17, -0.221, 11.274]], "positions_angstrom": {"N1": [8.32, 10.47, 7.7], "N2": [6.98, 2.44, 10.48], "N3": [9.08, 9.71, 2.35], "N4": [3.96, 1.21, 9.97], "N5": [8.33, 8.08, 0.65], "N6": [2.62, 1.89, 1.25], "N7": [1.81, 10.09, 5.14], "N8": [1.41, 1.36, 3.61], "N9": [5.89, -0.08, 9.21], "N10": [10.74, 10.32, 4.77], "N11": [5.42, 3.19, 5.36], "N12": [10.48, 3.26, 8.0], "N13": [1.07, 9.55, 2.85], "N14": [8.21, -0.28, 4.99], "N15": [11.22, 9.08, 0.45], "N16": [10.86, 7.43, 2.22], "N17": [5.6, 4.95, 9.58], "N18": [10.18, 1.37, 3.58], "N19": [5.34, 3.08, 8.09], "N20": [-0.11, 7.8, 4.72], "O21": [5.24, 10.31, 4.9], "O22": [11.15, 0.43, 7.83], "O23": [4.52, 2.61, 2.85], "O24": [7.87, 3.74, 8.15], "O25": [1.38, 0.36, 10.49], "O26": [5.9, 7.86, 4.61], "O27": [11.75, 2.07, 5.91], "O28": [9.12, 4.36, 5.88], "O29": [1.71, 5.86, 5.17], "O30": [5.25, 1.02, 0.85], "O31": [6.88, 5.55, 5.53], "O32": [10.81, 0.75, 0.96], "O33": [8.95, 2.41, 1.3], "O34": [11.31, 6.09, 7.1], "O35": [4.63, 5.37, 6.89], "O36": [10.32, 8.5, 7.99], "O37": [0.43, 4.8, 9.52], "O38": [9.09, 1.88, 6.39], "O39": [10.16, 10.27, 9.82], "O40": [7.41, 8.49, 9.22], "O41": [11.44, 5.17, 3.67], "O42": [3.54, 6.33, 0.11], "O43": [1.93, 2.99, 10.53], "O44": [6.6, 1.35, 3.65], "O45": [4.68, 5.6, 4.21], "O46": [3.8, 8.44, 5.98], "O47": [1.3, 2.67, 8.06], "O48": [5.39, 4.92, 1.01], "O49": [9.62, 3.59, 10.44], "O50": [6.78, 3.88, 3.09], "O51": [9.83, 5.87, 9.06], "O52": [6.67, 6.44, 2.63], "O53": [2.02, 3.88, 3.31], "O54": [6.73, 1.18, 6.71], "O55": [2.93, 9.96, 7.92], "O56": [6.09, 7.11, 11.06], "O57": [4.26, 7.54, 2.4], "O58": [2.06, 6.27, 2.49], "O59": [3.76, 0.11, 2.95], "O60": [8.78, 6.82, 6.79], "O61": [7.9, 4.72, 0.89], "O62": [6.95, 9.66, 11.48], "O63": [6.14, 9.01, 7.02], "O64": [4.24, 1.04, 7.07], "O65": [9.13, 6.36, 4.19], "O66": [6.45, 9.67, 2.68], "O67": [0.09, 3.08, 1.82], "O68": [2.95, 4.62, 8.71], "O69": [2.01, 8.18, 0.84], "O70": [1.51, 8.06, 6.86], "Si71": [2.51, 9.27, 6.49], "Si72": [5.29, 8.89, 5.67], "Si73": [1.54, 2.6, 2.43], "Si74": [11.56, 1.11, 4.63], "Si75": [6.72, -0.16, 4.16], "Si76": [0.34, 9.4, 4.43], "Si77": [3.0, 7.06, 1.46], "Si78": [7.26, 8.17, 10.78], "Si79": [9.61, -0.23, 3.99], "Si80": [10.37, 1.9, 1.97], "Si81": [0.77, 6.97, 5.93], "Si82": [4.51, 4.57, 8.3], "Si83": [0.61, 8.67, 1.5], "Si84": [8.27, 3.31, 0.14], "Si85": [5.83, 2.75, 3.75], "Si86": [5.39, 4.93, 5.53], "Si87": [6.72, 4.99, 1.93], "Si88": [8.46, 5.8, 5.57], "Si89": [2.5, 1.51, 10.84], "Si90": [2.34, -0.09, 3.72], "Si91": [1.65, 3.8, 9.18], "Si92": [5.25, 5.72, 11.05], "Si93": [8.2, 0.55, 6.51], "Si94": [1.43, 5.33, 3.64], "Si95": [11.58, -0.48, 11.16], "Si96": [4.25, 0.28, 8.54], "Si97": [6.59, 3.53, 9.15], "Si98": [11.54, 2.0, 7.51], "Si99": [5.68, 1.1, 10.53], "Si100": [7.59, 9.44, 1.58], "Si101": [9.94, 10.1, 8.23], "Si102": [10.06, 6.89, 7.78], "Si103": [6.86, 9.72, 8.29], "Si104": [9.06, 3.33, 7.1], "Si105": [5.33, 6.9, 3.45], "Si106": [5.42, 2.12, 6.72], "Si107": [4.08, 1.36, 1.93], "Si108": [10.67, 6.61, 3.7], "Si109": [9.84, 8.48, 1.32], "B110": [10.49, 4.37, 9.31]}}, "gap_in_hse06_ev": 5.33, "gap_in_r2scan_ev": 4.35, "levels": [{"charges": "0/−1", "above_valence_edge_in_hse06_ev": 1.45, "below_conduction_edge_in_hse06_ev": 3.88, "above_valence_edge_in_r2scan_ev": 0.81, "notes_on_hse06": ["Here a carrier lies mainly on the film's atoms beyond the defect's first neighbours at charge 0, in a trap that the film has anyway or that the defect made."]}], "states_in_hse06": [{"charge": "0", "unpaired_electrons": 1, "carriers": "some trapped elsewhere in the film", "lowest_of_the_charges_tried_at_fermi_levels": "below 1.45 eV", "formation_energy_in_r2scan_ev": 1.08, "bonds_of_the_added_B": "O at 1.36, O at 1.37, N at 1.44 Å", "atoms_with_most_spin": [{"atom": "N4", "spin": 0.85, "from_the_added_atom_angstrom": 5.4, "bonds": "Si at 1.71, Si at 1.71 Å"}], "unpaired_electrons_tried_in_either_method": [1], "starts": {"HSE06": 3, "r²SCAN": 12}, "largest_force_ev_per_angstrom": 0.018, "relaxed_positions_of_atoms_that_moved_over_0.15_angstrom": {"N2": [7.21, 2.41, 10.53], "N3": [9.05, 9.87, 2.24], "N4": [3.67, 1.27, 9.8], "N5": [8.34, 8.49, 0.4], "N12": [10.46, 3.01, 8.17], "N16": [10.74, 7.51, 2.26], "N17": [5.55, 4.77, 9.63], "O21": [5.25, 10.25, 4.7], "O26": [6.05, 7.86, 4.64], "O28": [9.28, 4.48, 6.16], "O29": [1.46, 5.81, 5.33], "O30": [5.07, 1.03, 0.64], "O31": [6.93, 5.38, 5.59], "O33": [9.07, 2.52, 1.3], "O34": [11.09, 6.3, 7.41], "O36": [10.25, 8.72, 7.83], "O37": [0.27, 4.61, 9.38], "O40": [7.29, 8.67, 9.27], "O42": [3.82, 6.53, 0.2], "O43": [1.76, 2.96, 10.49], "O49": [9.78, 3.7, 10.4], "O51": [9.1, 6.83, 9.35], "O55": [3.09, 9.85, 7.89], "O56": [6.63, 6.74, 10.84], "O57": [4.34, 7.62, 2.51], "O58": [2.25, 6.24, 2.66], "O60": [8.63, 6.95, 6.77], "O62": [7.36, 10.73, 11.37], "O63": [6.06, 9.17, 7.0], "O66": [6.46, 9.83, 2.36], "O69": [1.96, 8.04, 0.92], "Si75": [6.73, -0.18, 3.98], "Si78": [7.91, 7.55, 10.25], "Si81": [0.58, 6.98, 6.1], "Si84": [8.44, 3.4, 0.11], "Si89": [2.35, 1.51, 10.86], "Si92": [5.42, 5.67, 11.05], "Si99": [6.47, 0.8, 10.83], "Si100": [7.65, 9.85, 1.23], "Si101": [9.88, 10.24, 8.21], "Si102": [9.78, 7.18, 7.88], "B110": [10.7, 3.71, 9.41]}}, {"charge": "−1", "unpaired_electrons": 0, "lowest_of_the_charges_tried_at_fermi_levels": "above 1.45 eV", "formation_energy_in_r2scan_ev": 1.89, "correction_included_in_hse06_ev": 0.34, "bonds_of_the_added_B": "O at 1.36, O at 1.37, N at 1.45 Å", "unpaired_electrons_tried_in_either_method": [0], "starts": {"HSE06": 1, "r²SCAN": 9}, "largest_force_ev_per_angstrom": 0.013, "relaxed_positions_of_atoms_that_moved_over_0.15_angstrom": {"N2": [7.21, 2.41, 10.53], "N3": [9.05, 9.87, 2.24], "N4": [3.7, 1.31, 9.82], "N5": [8.35, 8.48, 0.4], "N12": [10.45, 2.99, 8.18], "N16": [10.73, 7.51, 2.27], "N17": [5.55, 4.76, 9.63], "O21": [5.26, 10.25, 4.68], "O28": [9.28, 4.47, 6.16], "O29": [1.46, 5.81, 5.32], "O31": [6.92, 5.39, 5.61], "O33": [9.07, 2.53, 1.3], "O34": [11.1, 6.3, 7.4], "O36": [10.27, 8.71, 7.82], "O37": [0.27, 4.61, 9.37], "O40": [7.32, 8.65, 9.25], "O42": [3.82, 6.54, 0.19], "O43": [1.66, 2.94, 10.54], "O49": [9.78, 3.71, 10.4], "O51": [9.12, 6.82, 9.35], "O55": [3.07, 9.88, 7.91], "O56": [6.64, 6.73, 10.83], "O58": [2.25, 6.22, 2.64], "O60": [8.64, 6.94, 6.78], "O62": [7.39, 10.72, 11.33], "O63": [6.11, 9.16, 6.99], "O66": [6.47, 9.83, 2.35], "O69": [1.96, 8.03, 0.92], "Si75": [6.74, -0.18, 3.97], "Si78": [7.92, 7.55, 10.25], "Si81": [0.59, 6.99, 6.1], "Si84": [8.43, 3.39, 0.1], "Si92": [5.43, 5.66, 11.04], "Si99": [6.44, 0.79, 10.82], "Si100": [7.65, 9.86, 1.21], "Si102": [9.8, 7.18, 7.89], "B110": [10.7, 3.71, 9.41]}}], "notes_on_the_results": {"warnings": ["HSE06 often shares a hole between two O in silica, as at five of our six sites of Al there, where spin resonance finds it on one."]}}